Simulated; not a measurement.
{"formula": "Co2(OH)3Br", "space_group": "C2/m", "property": "a calculation that gave no result", "of": {"calculation": "magnetocrystalline anisotropy", "settings": {"functional": "r2SCAN", "self-consistent": false}}, "method": {"name": "magnetocrystalline anisotropy, for the crystal as relaxed in r²SCAN+U (U = 2.3 eV on Co)", "program": "dft"}, "notes": ["The remaining notes are on the crystal's structure and ground state.", "In our tests on oxides, the gap in r²SCAN with a U missed measured ones by 0.5 eV on average, and was about as often too wide as too narrow.", "r²SCAN+U can choose the wrong magnetic order, or give one to a crystal that really has none.", "With a U, an order of the d orbitals can distort a crystal far more than it really does."], "caution": "The crystal's structure or ground state is in some doubt; see the notes after the results.", "structure": {"cell": {"a": 10.522, "b": 7.024, "c": 6.313, "beta": 117.56}, "sites": [["Co", "2a", 0, 0, 0], ["Co", "2c", 0, 0, 0.5], ["Co", "4e", 0.25, 0.25, 0], ["O", "4i", 0.2303, 0, 0.1526], ["O", "8j", 0.037, 0.1907, 0.7726], ["H", "4i", 0.2727, 0, 0.3249], ["H", "8j", 0.0279, 0.2978, 0.2709], ["Br", "4i", 0.2898, 0, 0.7078]], "relaxed_in": "r²SCAN+U (U = 2.3 eV on Co)", "starting_structure": "a calculated one from the Materials Cloud three-dimensional crystals database, as copied in the data set Massive Atomic Diversity"}, "ground_state": {"method": "r²SCAN+U", "program": "dft", "energy_above_hull_meV_per_atom": 0, "magnetic_order": "ferrimagnetic", "kind_of_order_is_decided_in_this_method": false}, "notes_on_the_results": {"notes": ["The anisotropy is not settled, since the spins' response to spin–orbit coupling comes out unstable. An unstable response may be the method's fault, or the calculated collinear order may be no minimum.", "The remaining notes are on the crystal's structure and ground state.", "The crystal's structure is within 0.1 Å of space group R-3m.", "The crystal's relaxation began in space group R-3m with 18 atoms in the primitive cell, and didn't keep that symmetry.", "The magnetic order is undecided, since the lowest states are too close to rank with confidence.", "The gap depends on the order: in r²SCAN+U and on the same k-points, another state, with opposed spins and no net moment, has a gap that is 0.24 eV wider."]}, "run_times": {"this_calculation": ["r²SCAN single point with force-theorem magnetic anisotropy, stopped by an error, 3 runs (18 atoms, 60 k-points, spin-polarised): 32 to 74 s each on 16 vCPUs (AMD EPYC), summing to 2.4 min."]}}